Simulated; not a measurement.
{"formula": "Y2ScHfP4", "space_group": "P2/m", "property": "optical response and colour of a metal", "method": {"name": "r²SCAN", "program": "dft", "known_error": "In our tests on 21 metals, its reflectance near 633 nm missed the measured one by 4 percentage points in the median, but by 19 to 28 in copper, TiN and AuAl₂, and in an earlier test by 38 in VN."}, "notes": ["The spectrum is that of independent particles, without local fields or spin–orbit coupling. The free electrons' damping isn't calculated, but taken as 0.1 eV. The transitions between bands are smeared by 0.1 eV, and their lifetimes, which would smooth peaks and dips, are left out.", "A reflectance is a flat surface's at normal incidence, and the colour is that of its mirror reflection in daylight. They and ε are means over polarisations. The film is free-standing and has that mean ε, and the sunlight is AM1.5G. The sphere is far smaller than the wavelength, and a value for a range is a mean over photon energy.", "The lowest plasmon is taken as the first energy at which ε₁ rises through zero with an ε₂ under 2, or under 5 if that zero is sharp. The strongest peak of energy loss can lie far higher. Over 8 eV ε₁ often grazes zero, so the plasmon can be many eV wide, and another zero could have counted. Its energy hasn't been tested against measurement."], "structure": {"cell": {"a": 6.684, "b": 3.858, "c": 6.699, "beta": 109.31}, "sites": [["Y", "1a", 0, 0, 0], ["Y", "1e", 0.5, 0.5, 0], ["Sc", "1f", 0, 0.5, 0.5], ["Hf", "1g", 0.5, 0, 0.5], ["P", "2m", 0.2467, 0, 0.7326], ["P", "2n", 0.2582, 0.5, 0.2683]], "relaxed_in": "r²SCAN", "starting_structure": "a calculated one from the Alexandria database"}, "values": {"unscreened_plasma_energy_of_free_electrons_eV": 4.23, "polarisation_of_plasmon_and_onset": "none, as they are those of the mean ε", "lowest_plasmon_eV": 17.63, "interband_onset_eV": null, "reflectance_percent": {"450 nm": 40, "550 nm": 38, "633 nm": 34, "650 nm": 33}, "permittivity_at_633_nm": {"ε1": 9.2, "ε2": 8.1}, "interband_ε2": {"0.5 eV": 2.1, "0.75 eV": 0.87, "1 eV": 2.6, "1.25 eV": 5.5, "1.5 eV": 6.2, "2 eV": 8.1, "3 eV": 12, "5 eV": 9.6}, "colour_CIELAB": {"L*": 67, "a*": -3, "b*": -3, "C*": 4}, "sunlight_absorbed_by_an_opaque_piece_percent": 60, "daylight_through_a_10_nm_film_percent": 38, "width_of_hyperbolic_range_eV": 0.0, "absorption_of_a_small_sphere_in_water_um2_per_um3": {"400 to 700 nm": 12, "700 to 1350 nm": 10}, "mean_interband_ε2_from_800_to_2500_nm": 3.4}, "ground_state": {"method": "r²SCAN", "program": "dft", "energy_above_hull_meV_per_atom": 5, "magnetic_order": "none"}, "notes_on_the_results": {"notes": ["The mean ε₁ first rises through zero at 1.05 eV, but with an ε₂ of 4.6 that is too damped to count as a plasmon. With such a loss a zero counts only if its width is under a fifth of its energy, and this one's width is 0.27 eV, which depends on the assumed damping. The lowest zero that is sharp, or has little loss, is the plasmon at 17.63 eV.", "Up to 8 eV, the mean ε₂ of the transitions between bands has a local peak of 12 at 2.8 eV. It is already over 1 at 0.3 eV, the lowest energy that is looked at, so no onset is given. A clear window, in which it stays under 1 just above the plasmon, is looked for only where the plasmon lies under 5 eV.", "Between 0.5 and 5 eV, a small sphere of it in water absorbs with its most prominent peak at 0.95 eV, where its cross-section for each volume is 24 μm² per μm³ and ε is −3.7 + 3.9i for the polarisation that absorbs most. By 5 eV that cross-section has risen further, to 43. The sphere's plasmon needs ε₁ near −3.5 and a small ε₂.", "From 5.91 eV to 6.01 eV, ε₁ is negative for one polarisation and positive for another. But to count as hyperbolic it has to be larger in size than ε₂ in both, and no such range is 0.05 eV wide. Within that stretch it comes nearest at 5.97 eV, where ε is −0.21 + 8.8i at 9° from a and 0.22 + 8.7i nearly perpendicular to the ab plane."]}, "run_times": {"this_property": ["r²SCAN single point with independent-particle optics (8 atoms, 384 k-points, 68 empty bands, k·p interpolation between the k-points): 35 min on 4 vCPUs (AMD EPYC)."]}}